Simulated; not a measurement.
{"formula": "C2H2Cl2N2PbS2", "space_group": "P2_12_12_1", "property": "Bader charges", "method": {"name": "r²SCAN+rVV10, with Bader's analysis of the density", "program": "our DFT code", "known_error": "In our tests on over 100 crystals, our DFT code's and VASP's mean charges of an element differed by 0.01 e in the median, and by about 0.3 e at most, in perchlorates, where our DFT code's match a calculation with all the electrons."}, "notes": ["Sites are numbered by element in the order of the structure's list, and are given only where an element's atoms differ by 0.05 e or more.", "A Bader charge is not an oxidation state: in a salt it's usually smaller, and in an alloy it also counts how the atoms share the space.", "Our own script averages the atoms' charges, and gives any maximum of the density on a bond between two like atoms of a non-metal or metalloid to those atoms.", "The values leave out spin–orbit coupling.", "The remaining notes are on the crystal's structure and ground state.", "Without spin–orbit coupling, the gap in r²SCAN+rVV10 of a halide of Tl or Pb is typically about 10% too narrow.", "With spin–orbit coupling a gap in r²SCAN+rVV10 is usually too narrow, so it needn't be nearer the real one than the gap without."], "structure": {"cell": {"a": 4.069, "b": 8.346, "c": 21.941}, "sites": [["Pb", "4a", 0.0486, 0.0411, 0.4507], ["C", "4a", 0.0806, 0.1306, 0.2333], ["C", "4a", 0.186, 0.8206, 0.6328], ["N", "4a", 0.1931, -0.001, 0.2101], ["N", "4a", 0.1747, 0.9711, 0.6547], ["H", "4a", -0.0354, 0.137, 0.2776], ["H", "4a", 0.0922, 0.0683, 0.6308], ["S", "4a", 0.0618, 0.7601, 0.5634], ["S", "4a", 0.1329, 0.298, 0.1885], ["Cl", "4a", 0.0521, 0.3569, 0.6357], ["Cl", "4a", 0.0626, 0.3856, 0.4595]], "relaxed_in": "r²SCAN+rVV10", "starting_structure": "a measured one from the Crystallography Open Database"}, "values": {"mean_charges_e": {"Pb": 1.3, "C": 0.27, "N": -0.78, "H": 0.36, "S": 0.19, "Cl": -0.69}, "charges_of_unlike_sites_e": {"C1": 0.47, "C2": 0.08, "N1": -0.73, "N2": -0.83, "H1": 0.2, "H2": 0.52, "S1": 0.0, "S2": 0.38}, "mean_basin_volumes_Å3": {"Pb": 22.6, "C": 9.8, "N": 14.3, "H": 3.9, "S": 24.5, "Cl": 29.2}}, "ground_state": {"method": "r²SCAN+rVV10", "program": "our DFT code", "energy_above_hull_meV_per_atom": 212, "magnetic_order": "none"}, "run_times": {"this_property": ["Our DFT code, r²SCAN+rVV10 single point with Bader charges (44 atoms, 64 k-points): 46 s on 16 vCPUs (AMD EPYC)."]}}